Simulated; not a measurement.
{"formula": "HfFeIrAl", "space_group": "F-43m", "property": "Seebeck coefficient against doping and temperature", "of": {"carriers": "electrons"}, "method": {"name": "Boltzmann equation at a constant relaxation time, on HSE06's bands with spin–orbit coupling, as our own script fitted them to its levels and r²SCAN's", "program": "The DFT code and BoltzTraP2 26.3.1", "known_error": "In our tests on 16 doped crystals with gaps under 1 eV in r²SCAN, it missed 66 measured coefficients by 20 μV/K in the median, and nine in ten by under 70."}, "notes": ["BoltzTraP2 interpolated the bands from 214 k-points that symmetry leaves distinct, and misses further points near the edges by about 2 meV.", "In an intermetallic compound of a transition metal, HSE06 can make the gap far too wide.", "Each mass is that of one parabolic band with as many electrons and the same conductivity or Seebeck coefficient.", "While one sign of carrier conducts, the coefficient depends on how the relaxation time changes with energy, and not on its length. The second set of values has scattering in proportion to the density of states, which in doped crystals missed measurements by more, nearly always falling short, and sometimes had the wrong sign.", "Doping only moves the Fermi level in the static crystal's bands, which is crude at 10²¹ per cm³. Phonon drag and polarons are left out, and whether the crystal can be so doped or so heated isn't calculated.", "The remaining notes are on the crystal's structure and ground state.", "r²SCAN puts the magnetic metals Cr, Fe and Co too low in energy beside many of their compounds, so one that has been made can seem unstable, most of all where that element is among its competing phases.", "In an intermetallic compound, boride, carbide or silicide of a transition metal, the gap in r²SCAN can be too wide as well as too narrow."], "caution": "Some of these results are doubtful; see the notes after them.", "values": {"net_doping_per_cm3": [1e+18, 1e+19, 1e+20, 1e+21], "seebeck_coefficient_microvolt_per_K": {"300 K": [-702, -504, -306, -119], "600 K": [-774, -576, -378, -185], "900 K": [-810, -621, -424, -229]}, "seebeck_coefficient_with_scattering_by_density_of_states_microvolt_per_K": {"300 K": [-669, -471, -276, -96], "600 K": [-738, -540, -342, -148], "900 K": [-632, -578, -381, -185]}, "conductivity_over_relaxation_time_1e18_per_ohm_m_s": {"300 K": [0.033, 0.33, 3.2, 30], "600 K": [0.028, 0.28, 2.8, 26], "900 K": [0.024, 0.24, 2.4, 23]}, "undoped_seebeck_coefficient_microvolt_per_K": {"900 K": 259}, "undoped_seebeck_coefficient_with_scattering_by_density_of_states_microvolt_per_K": {"900 K": 745}, "undoped_conductivity_over_relaxation_time_1e18_per_ohm_m_s": {"900 K": 0.0037}, "undoped_carriers_of_each_sign_per_cm3": {"900 K": 4.7e+16}, "fermi_level_above_the_conduction_band_bottom_eV": {"300 K": [-0.15, -0.09, -0.03, 0.05], "600 K": [-0.35, -0.24, -0.11, 0.02], "900 K": [-0.58, -0.4, -0.22, -0.03]}, "conductivity_mass_in_electron_masses": {"300 K": [0.86, 0.86, 0.87, 0.93], "600 K": [1.0, 1.0, 1.0, 1.1], "900 K": [1.2, 1.2, 1.2, 1.2]}, "seebeck_mass_in_electron_masses": {"300 K": [5.0, 5.0, 5.0, 4.4], "600 K": [4.4, 4.4, 4.4, 4.2], "900 K": [4.2, 4.2, 4.2, 4.1]}, "highest_power_factor_over_relaxation_time_1e10_W_per_m_K2_s": {"300 K": 47, "600 K": 90, "900 K": 120}, "doping_at_that_power_factor_per_cm3": {"300 K": 5e+20, "600 K": 1e+21, "900 K": 1e+21}, "seebeck_coefficient_at_that_power_factor_microvolt_per_K": {"300 K": -166, "600 K": -185, "900 K": -229}, "gap_of_these_bands_eV": 1.4}, "structure": {"cell": {"a": 6.146}, "sites": [["Hf", "4a", 0, 0, 0], ["Fe", "4c", 0.25, 0.25, 0.25], ["Ir", "4d", 0.75, 0.75, 0.75], ["Al", "4b", 0.5, 0.5, 0.5]], "relaxed_in": "r²SCAN", "starting_structure": "a calculated one from the Open Quantum Materials Database"}, "ground_state": {"method": "r²SCAN", "program": "dft", "energy_above_hull_meV_per_atom": 50, "magnetic_order": "none"}, "notes_on_the_results": {"notes": ["The bands are r²SCAN's, corrected by a fit to HSE06's own levels at 68 k-points. Near the edges the fit misses a point that is left out of it by about 15 meV, on average.", "The bands have a gap of 1.40 eV, against a gap of 0.45 eV in r²SCAN with spin–orbit coupling.", "Within 0.3 eV of their bottom, the conduction bands have minima at X (3 valleys), at Γ (one valley, 0.04 eV higher) and at a point near k = (0.7, 0.68, 0) (12 valleys, in one spin–orbit branch, 0.28 eV higher). Here k is in the reciprocal axes of the conventional cell. Near the valence band's top the fit misses one of HSE06's own levels by 47 meV. Valleys with a barrier of under 15 meV between them count as one. Where the coupling parts the spins, a valley that is named for a point may lie beside it.", "At 900 K and light doping, the undoped crystal's own electrons and holes shrink the second set's values, which then hang on the gap.", "The undoped values hang on the gap, and the coefficient above all on the assumption that electrons and holes have the same relaxation time. At 900 K they hold only for a perfect crystal, since a real one's defects can outnumber so few carriers. At 900 K the coefficient can be tens of μV/K off, since the sums count no state over 18 kT from the Fermi level. At 300 and 600 K the gap is too wide for the sums to give them.", "The highest power factor is sought among the dopings of 10¹⁷ to 10²¹ per cm³ that give the coefficient the carriers' own sign, and leave the Fermi level within 0.5 eV of the gap. At 600 and 900 K it is still rising at one of those limits."]}, "run_times": {"this_property": ["r²SCAN+SOC single point with band energies, 6 runs (4 atoms, 7×7×7 k-mesh): from 9 s (bands at 2 k-points) to 27 s (bands at 120 k-points) on 4 vCPUs, summing to 97 s.", "Gaussian-process model of a hybrid's correction to the bands, 4 runs: 2 to 3 s each on 4 vCPUs (Intel Xeon), summing to 9 s.", "HSE06+SOC single point with band energies, 3 runs (4 atoms, 5×5×5 k-mesh, light settings): from 37 s (bands at 18 k-points) to 49 s (bands at 22 k-points) on 16 vCPUs (AMD EPYC), summing to 2.1 min.", "BoltzTraP2, band interpolation and Boltzmann transport (4 atoms, 14 bands, 214 irreducible k-points): 20 s on 4 vCPUs (Intel Xeon).", "BoltzTraP2, band interpolation and search for valleys (4 atoms, 14 bands, 214 irreducible k-points): 8 s on 4 vCPUs (Intel Xeon).", "Together these used 42 vCPU-minutes."]}}